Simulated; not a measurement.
{"formula": "U2Se3S", "space_group": "C2/m", "property": "altermagnetism and spin splitting", "method": {"name": "r²SCAN+rVV10", "program": "dft", "known_error": "Its classing of a given order agreed with a second analysis for all 137 antiferromagnets in our tests, so it is as sure as the calculated order and structure."}, "notes": ["The values leave out spin–orbit coupling.", "The remaining notes are on the crystal's structure and ground state.", "A partly filled 5f shell has several states in r²SCAN, and a calculation can end in one that is up to 0.1 eV per atom above the lowest, with another gap and another ranking of the magnetic orders.", "The moments on uranium are the spins alone, without the orbital moment, which opposes the spin and is usually as large or larger. The real moments on uranium, and their order, may be quite different, or they may vanish.", "r²SCAN puts the filled 5f levels of uranium too high and the empty ones too low, so the real gap may be much wider than r²SCAN's.", "r²SCAN+rVV10 can choose the wrong magnetic order, or give one to a crystal that really has none."], "caution": "The crystal's structure or ground state is in some doubt; see the notes after the results.", "structure": {"cell": {"a": 16.13, "b": 4.297, "c": 10.757, "beta": 116.65}, "sites": [["U", "4i", 0.1142, 0, 0.4273], ["U", "4i", 0.3584, 0, 0.1713], ["Se", "4i", 0.1614, 0, 0.0138], ["Se", "4i", 0.2793, 0, 0.3855], ["Se", "4i", 0.4499, 0, 0.769], ["S", "4i", 0.0738, 0, 0.6556]], "relaxed_in": "r²SCAN+rVV10", "starting_structure": "a calculated one from the Alexandria database"}, "values": {"is_altermagnet": false, "largest_spin_moment_within_a_sphere_μB": 1.99}, "ground_state": {"method": "r²SCAN+rVV10", "program": "dft", "energy_above_hull_meV_per_atom": 35, "magnetic_order": "antiferromagnetic"}, "notes_on_the_results": {"notes": ["In the calculated order, spins are parallel out to 4.36 Å, and opposed in all of the U1–U1 pairs at 4.48 Å and in none at 4.60 Å. An element's sites are numbered as they come in the structure. The real crystal's pattern can be another.", "It isn't an altermagnet, since a translation takes one spin's atoms to the other's, which makes the two spins' bands the same at every k-point. None of the orders that were searched is one.", "The remaining notes are on the crystal's structure and ground state.", "The ground state's band edges weren't searched for again with spin–orbit coupling, so its gap with that may be too wide."]}}